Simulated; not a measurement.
{"formula": "Ba3Cu11", "space_group": "Immm", "property": "optical response and colour of a metal", "method": {"name": "r²SCAN", "program": "dft", "known_error": "In our tests on 21 metals, its reflectance near 633 nm missed the measured one by 4 percentage points in the median, but by 19 to 28 in copper, TiN and AuAl₂, and in an earlier test by 38 in VN."}, "notes": ["The spectrum is that of independent particles, without local fields or spin–orbit coupling. The free electrons' damping isn't calculated, but taken as 0.1 eV. The transitions between bands are smeared by 0.1 eV, and their lifetimes, which would smooth peaks and dips, are left out.", "A reflectance is a flat surface's at normal incidence, and the colour is that of its mirror reflection in daylight. They and ε are means over polarisations. The film is free-standing and has that mean ε, and the sunlight is AM1.5G. The sphere is far smaller than the wavelength, and a value for a range is a mean over photon energy.", "r²SCAN puts the filled d bands of Cu too high, so any transitions from them begin too low, in a true metal by some tenths of an eV.", "The lowest plasmon is taken as the first energy at which ε₁ rises through zero with an ε₂ under 2, or under 5 if that zero is sharp. The strongest peak of energy loss can lie far higher."], "caution": "The crystal's structure or ground state is in some doubt; see the notes after the results.", "structure": {"cell": {"a": 4.184, "b": 10.46, "c": 12.37}, "sites": [["Ba", "2a", 0, 0, 0], ["Ba", "4i", 0, 0, 0.3038], ["Cu", "2d", 0.5, 0, 0.5], ["Cu", "4h", 0, 0.2269, 0.5], ["Cu", "8l", 0, 0.2855, 0.1018], ["Cu", "8l", 0, 0.2859, 0.3035]], "relaxed_in": "r²SCAN", "starting_structure": "a guess, made by putting other elements into a known structure and scaling its cell"}, "values": {"unscreened_plasma_energy_of_free_electrons_eV": 3.84, "least_unscreened_plasma_energy_over_polarisations_eV": 2.55, "polarisation_of_plasmon_and_onset": "along a", "lowest_plasmon_eV": 7.21, "interband_onset_eV": null, "reflectance_percent": {"450 nm": 50, "550 nm": 56, "633 nm": 58, "650 nm": 59}, "permittivity_at_633_nm": {"ε1": -6.3, "ε2": 13}, "interband_ε2": {"0.5 eV": 58, "0.75 eV": 46, "1 eV": 37, "1.25 eV": 25, "1.5 eV": 22, "2 eV": 13, "3 eV": 8.4, "5 eV": 4.3}, "plasmonic_quality_−ε1/ε2_at_633_nm": 0.49, "colour_CIELAB": {"L*": 80, "a*": 0, "b*": 6, "C*": 6}, "sunlight_absorbed_by_an_opaque_piece_percent": 38, "daylight_through_a_10_nm_film_percent": 36, "width_of_hyperbolic_range_eV": 0.0, "absorption_of_a_small_sphere_in_water_um2_per_um3": {"400 to 700 nm": 24, "700 to 1350 nm": 5.5}, "mean_interband_ε2_from_800_to_2500_nm": 35}, "ground_state": {"method": "r²SCAN", "program": "dft", "energy_above_hull_meV_per_atom": 43, "magnetic_order": "none"}, "notes_on_the_results": {"notes": ["The free electrons' plasma energy is 3.84 eV (4.4 along a, 2.5 along b and 4.3 along c). The plasmon is given for light polarised along a, where the crystal conducts best. With the transitions between bands, the lowest plasmon lies at 7.21 eV, where that polarisation's ε₁ rises through zero and ε₂, with the free electrons' part, is 1.9. By axis, the lowest plasmons are: 7.21 eV along a, none under 8 eV (a zero at 0.54 eV is too damped) along b and 7.74 eV along c.", "For light polarised along a, the ε₂ of the transitions between bands is already over 1 at 0.3 eV, the lowest energy that is looked at, so no onset is given. A clear window, in which it stays under 1 just above the plasmon, is looked for only where the plasmon lies under 5 eV.", "At 633 nm, by axis, ε is −11 + 16i along a, 0.24 + 11i along b and −8.0 + 12i along c. Depending on the polarisation, it reflects 67% along a, 44% along b and 62% along c, a contrast of 23 points.", "The absorption of a small sphere of it in water has no strong, clear peak between 0.5 and 5 eV, but rises to 115 μm² per μm³ by 5 eV. The sphere's plasmon needs ε₁ near −3.5 and a small ε₂.", "From 1.94 eV to 3.72 eV, ε₁ is negative for one polarisation and positive for another, and that is the widest of several such stretches. But to count as hyperbolic it has to be larger in size than ε₂ in both, and no such range is 0.05 eV wide. Within that stretch it comes nearest at 2.52 eV, where ε is −7.2 + 8.8i along a, 2.3 + 9.7i along b and −4.7 + 8.3i along c.", "The remaining notes are on the crystal's structure and ground state.", "The crystal's relaxation moved far from the starting structure."]}, "run_times": {"this_property": ["r²SCAN single point with independent-particle optics (14 atoms, 288 k-points, 144-point k-mesh for the optics, 216 bands, k·p interpolation between the k-points): 44 s on 16 vCPUs (AMD EPYC)."]}}